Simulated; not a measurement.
{"formula": "YAlO3", "space_group": "P6_3/mmc", "property": "the gap in a hybrid made for molecules, with unscreened exchange at long range", "method": {"name": "a long-range corrected hybrid, starting from the crystal as relaxed in r²SCAN", "program": "dft", "settings": {"hybrid": "LC-wPBE"}, "run_in": "LC-ωPBE", "as_run": ["The DFT code calculated the crystal as relaxed in r²SCAN, with no atom moved, in LC-ωPBE, which has no exact exchange at short range and 100% at long range, on PBE."], "in_general": "CAM-B3LYP (Yanai et al., 2004) and LC-ωPBE (Vydrov and Scuseria, 2006) lack a crystal's screening. Spin–orbit coupling and zero-point motion are left out. Allowing for those, in our tests CAM-B3LYP's gaps were 1 to 3 eV too wide in semiconductors and main-group oxides, and LC-ωPBE's 4 to 5, reaching 5 and 7 with partly filled d shells. CAM-B3LYP was within about 1 eV in alkali halides and alkaline-earth fluorides. The DFT code gives the levels and the moments. Our own scripts find the band edges, taking levels between the k-mesh's points from a like hybrid of shorter range.", "caveats": ["This hexagonal YAlO₃ follows an early report. A later study finds that compound to hold carbonate."]}, "notes": ["The DFT code calculated the crystal as relaxed in r²SCAN, with no atom moved, in LC-ωPBE, which has no exact exchange at short range and 100% at long range, on PBE."], "structure": {"cell": {"a": 3.456, "c": 11.365}, "sites": [["Y", "2a", 0, 0, 0], ["Al", "2c", "1/3", "2/3", 0.25], ["O", "2b", 0, 0, 0.25], ["O", "4f", "1/3", "2/3", 0.0916]], "relaxed_in": "r²SCAN", "starting_structure": "a calculated one from the Materials Project"}, "values": {"band_gap_by_LC-ωPBE_in_eV": 10.81}, "notes_on_the_results": {"notes": ["Band gap (LC-ωPBE): 10.81 eV, indirect, from K to Γ. The least direct gap is 11.21 eV, at Γ. r²SCAN's own gap is 4.37 eV, and its least direct gap is 4.70 eV."]}, "run_times": {"this_calculation": ["LC-ωPBE single point (10 atoms, 72 k-points): 20 s on 16 vCPUs (Intel Xeon).", "The DFT code, double-range-separated hybrid single point with band energies (10 atoms, 72 k-points, bands at 1 k-point): 12 s on 16 vCPUs (AMD EPYC).", "Together these used 8.5 vCPU-minutes."]}}